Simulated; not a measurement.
{"formula": "La3OsO7", "space_group": "Cmcm", "property": "electronic permittivity and Born charges", "method": {"name": "HSE06 perturbation theory, with the ions held, on the structure from r²SCAN, in its magnetic order and averaged over that order's domains", "program": "dft", "known_error": "In our tests of HSE06 on 15 magnetic insulators, beside four in which it gave no value or didn't finish, the electronic permittivity was typically 6% from the measured one, and no crystal's mean error was much over 10%, except in two compounds of Eu, whose values were 20 and 51% too high, but no tested crystal had a moment on a 4d or 5d metal."}, "notes": ["The indices and the reflectance, at normal incidence, hold well below the gap and above the vibrations, and the polarisability is by Clausius and Mossotti's relation. A single permittivity is a mean over directions, and the single index and the reflectance follow from the mean electronic permittivity. The principal indices are listed lowest first, and the birefringence is their spread.", "Tensors have x along a and y in the plane of a and b, and a Born tensor is that of the atom at its site's listed position, with a row for each direction of the field. An element's sites are numbered in the structure's order.", "The structure's stability wasn't tested in HSE06.", "The values leave out spin–orbit coupling.", "The remaining notes are on the crystal's structure and ground state.", "With spin–orbit coupling a gap in r²SCAN is usually too narrow, so it needn't be nearer the real one than the gap without.", "The magnetic orders were compared without spin–orbit coupling, which is strong on Os, and can change which is lowest.", "r²SCAN can choose the wrong magnetic order, or give one to a crystal that really has none."], "caution": "Some of these results are doubtful; see the notes after them.", "values": {"electronic_permittivity": 4.88, "refractive_index": 2.21, "principal_refractive_indices": [2.16, 2.202, 2.265], "birefringence": 0.105, "reflectance_below_the_gap": 0.142, "electronic_polarisability_Å3_per_formula_unit": 21.6, "electronic_permittivity_tensor": [[4.85, 0, 0], [0, 4.67, 0], [0, 0, 5.13]], "born_charges_e": [{"site": "La1", "mean": 4.17, "tensor": [[3.59, 0, 0], [0, 4.26, 0.07], [0, 0.35, 4.67]]}, {"site": "La2", "mean": 4.34, "tensor": [[5.05, 0.12, 0], [-0.19, 4.08, 0], [0, 0, 3.89]]}, {"site": "Os", "mean": 6.2, "tensor": [[5.71, 0, 0], [0, 6.1, 0.14], [0, -1.13, 6.77]]}, {"site": "O1", "mean": -2.85, "tensor": [[-1.6, 0, 0], [0, -1.3, 0], [0, 0, -5.66]]}, {"site": "O2", "mean": -2.85, "tensor": [[-2.97, 0.03, 0], [0.12, -3.02, 0], [0, 0, -2.57]]}, {"site": "O3", "mean": -2.62, "tensor": [[-2.96, 1.23, -0.16], [1.26, -2.8, 0.15], [-0.3, 0.18, -2.11]]}]}, "structure": {"cell": {"a": 11.211, "b": 7.509, "c": 7.636}, "sites": [["La", "4a", 0, 0, 0], ["La", "8g", 0.2235, 0.3105, 0.25], ["Os", "4b", 0, 0.5, 0], ["O", "4c", 0, 0.4299, 0.25], ["O", "8g", 0.1303, 0.0306, 0.25], ["O", "16h", 0.1235, 0.3168, 0.538]], "relaxed_in": "r²SCAN", "starting_structure": "a calculated one from the Materials Project"}, "ground_state": {"method": "r²SCAN", "program": "dft", "energy_above_hull_meV_per_atom": 0, "magnetic_order": "antiferromagnetic"}, "notes_on_the_results": {"notes": ["Where the gap without exact exchange is narrow or closed, as it is here, HSE06's electronic permittivity can be far off.", "The remaining notes are on the crystal's structure and ground state.", "The ground state's band edges weren't searched for again with spin–orbit coupling, so its gap with that may be too wide.", "Without a U, the gap in r²SCAN of a compound with moments on an open d shell can be several times too narrow."]}, "run_times": {"this_property": ["HSE06 single point (44 atoms, 18 k-points, spin-polarised): 2.0 min on 16 vCPUs (AMD EPYC).", "HSE06 DFPT permittivity and Born charges with their ground state (44 atoms, 18 k-points, further k-points of its own for the field's response, spin-polarised): 28 min on 32 vCPUs (AMD EPYC).", "Together these used 16 vCPU-hours."]}}